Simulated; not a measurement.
{"series": "A molecule parts over two of the surface's atoms (the etchant: HF; the surface: fluorinated wurtzite ZnO(10-10), with 11.9 F per nm²; the site: 1; the cation's halogens: F₂; the atoms to which its halves are drawn: Zn and O)", "what_changes": "the proton's relay", "about": "These values are gathered from the members' own records, and the series may have further members that aren't given here. A pair of members is compared in the methods that have both. The methods disagree on it if two put it in opposite orders, each by more than any stated margin, and it's otherwise too close to tell if one is within that margin. Signs are counted likewise. A percentage is null where the mean size is within the margin. Agreement between methods doesn't show that they're right.", "quantities": [{"quantity": "the adsorption energy, in eV", "methods_and_checks": ["Plane-wave PAW DFT on slabs in VASP 6.6.1, with no zero-point terms. A learned potential proposed the structures, r²SCAN+rVV10 converged them, and any other method is a single point on those. This sort of step hasn't been checked against measurements. Where 17 saddles from the same search were set against experiments, mostly for small molecules on silicon and metals, r²SCAN+rVV10's energy from the gas was off by 0.38 eV on average (70% of their mean size), and too low in 16. These checks, and any counts of repeated searches, are from calculations in our DFT code, another code. The quickest 26 of 28 steps that were searched afresh in both codes had the same sort of outcome, though in one a search found only a part of the path. Their r²SCAN+rVV10 barriers and other energies differed by a mean 0.018 eV (under 2%), and by at most 0.05 eV but for two reaction energies (0.13 and 0.28 eV), whose searches probably found different products. The other 2 weren't compared. RPBE has no dispersion term, so can put a state that dispersion binds, as it does a large adsorbed molecule, far too high. The methods' agreement is therefore also counted without it."], "agreement": {"margin": 0.03, "all methods but RPBE": {"on_each_pair's_order": {"agree": 1, "disagree": 0}}, "all methods": {"on_each_pair's_order": {"agree": 0, "disagree": 1}}, "HSE06-D3(BJ) against r²SCAN+rVV10": {"on_each_pair's_order": {"agree": 1, "disagree": 0}, "mean_difference": 0.255, "mean_absolute_difference_as_percent_of_the_mean_size": 16.8}, "rev-vdW-DF2 against r²SCAN+rVV10": {"on_each_pair's_order": {"agree": 1, "disagree": 0}, "mean_difference": 0.255, "mean_absolute_difference_as_percent_of_the_mean_size": 16.8}, "RPBE against r²SCAN+rVV10": {"on_each_pair's_order": {"agree": 0, "disagree": 1}, "mean_difference": 1.01, "mean_absolute_difference_as_percent_of_the_mean_size": 66.4}}}, {"quantity": "the reaction energy, in eV"}]}